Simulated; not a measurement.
{"series": "Ions by the loss of F from MF(OH)2, in the gas", "what_changes": "the central atom, M", "about": "These values are gathered from the members' own records, and the series may have further members that aren't given here. A pair of members is compared in the methods that have both. The methods disagree on it if two put it in opposite orders, each by more than any stated margin, and it's otherwise too close to tell if one is within that margin. Signs are counted likewise. A percentage is null where the mean size is within the margin. Agreement between methods doesn't show that they're right.", "quantities": [{"quantity": "the threshold at 0 K of dissociative attachment, with the electron on what is lost, in eV", "methods_and_checks": ["A threshold is the least energy that an electron has to bring for the parts at rest, with no barrier or resonance calculated, and a negative one means that the step gives out energy. Single points in PySCF, in a triple-zeta basis with diffuse functions (quadruple zeta for CCSD(T)), on ωB97X-D3(BJ) structures, with a shared spin–orbit shift and, unless the value is vertical, zero-point energy. A member may never have been made. Each ion has the lowest form that any start reached. Other isomers weren't searched for, and may lie lower. Thresholds of attachment aren't checked against measurements."], "members": [{"member": "e⁻ + TiF(OH)2 → Ti(OH)2 + F⁻", "ωB97M-V": 3.0, "PBE0-D3(BJ)": 3.02, "r²SCAN-D4": 3.18, "B2GP-PLYP-D3(BJ)": 2.96, "CCSD(T)": 3.13}, {"member": "e⁻ + ZrF(OH)2 → Zr(OH)2 + F⁻", "note": "The methods disagree on the spin of Zr(OH)2: the singlet is lower in ωB97M-V, by up to 0.05 eV. The relaxed Zr(OH)2 is taken as the triplet in every method.", "ωB97M-V": 3.67, "PBE0-D3(BJ)": 3.59, "r²SCAN-D4": 3.65, "B2GP-PLYP-D3(BJ)": 3.62, "CCSD(T)": 3.67}, {"member": "e⁻ + HfF(OH)2 → Hf(OH)2 + F⁻", "ωB97M-V": 3.23, "PBE0-D3(BJ)": 3.5, "r²SCAN-D4": 3.9, "B2GP-PLYP-D3(BJ)": 3.31, "CCSD(T)": 3.22}, {"member": "e⁻ + BF(OH)2 → B(OH)2 + F⁻", "ωB97M-V": 3.93, "PBE0-D3(BJ)": 3.81, "r²SCAN-D4": 3.76, "B2GP-PLYP-D3(BJ)": 3.81, "CCSD(T)": 3.89}, {"member": "e⁻ + AlF(OH)2 → Al(OH)2 + F⁻", "ωB97M-V": 3.44, "PBE0-D3(BJ)": 3.25, "r²SCAN-D4": 3.3, "B2GP-PLYP-D3(BJ)": 3.36, "CCSD(T)": 3.46}, {"member": "e⁻ + GaF(OH)2 → Ga(OH)2 + F⁻", "ωB97M-V": 1.97, "PBE0-D3(BJ)": 1.95, "r²SCAN-D4": 1.94, "B2GP-PLYP-D3(BJ)": 2.0, "CCSD(T)": 2.11}, {"member": "e⁻ + InF(OH)2 → In(OH)2 + F⁻", "ωB97M-V": 1.26, "PBE0-D3(BJ)": 1.19, "r²SCAN-D4": 1.2, "B2GP-PLYP-D3(BJ)": 1.18, "CCSD(T)": 1.32}, {"member": "e⁻ + SiF(OH)2 → Si(OH)2 + F⁻", "ωB97M-V": 1.03, "PBE0-D3(BJ)": 1.34, "r²SCAN-D4": 1.53, "B2GP-PLYP-D3(BJ)": 1.21, "CCSD(T)": 1.2}, {"member": "e⁻ + GeF(OH)2 → Ge(OH)2 + F⁻", "ωB97M-V": -0.3, "PBE0-D3(BJ)": -0.11, "r²SCAN-D4": 0.01, "B2GP-PLYP-D3(BJ)": -0.26, "CCSD(T)": -0.24}, {"member": "e⁻ + SnF(OH)2 → Sn(OH)2 + F⁻", "ωB97M-V": -0.46, "PBE0-D3(BJ)": -0.34, "r²SCAN-D4": -0.21, "B2GP-PLYP-D3(BJ)": -0.57, "CCSD(T)": -0.49}], "agreement": {"margin": 0.05, "all methods": {"on_each_member's_sign": {"agree": 9, "disagree": 0, "too_close_to_tell": 1}, "on_each_pair's_order": {"agree": 41, "disagree": 4}}, "PBE0-D3(BJ) against ωB97M-V": {"on_each_member's_sign": {"agree": 10, "disagree": 0}, "on_each_pair's_order": {"agree": 43, "disagree": 2}, "mean_difference": 0.043, "mean_absolute_difference_as_percent_of_the_mean_size": 6.2, "mean_absolute_difference_in_changes_between_members_as_percent_of_their_mean_size": 10.7}, "r²SCAN-D4 against ωB97M-V": {"on_each_member's_sign": {"agree": 9, "disagree": 0, "too_close_to_tell": 1}, "on_each_pair's_order": {"agree": 41, "disagree": 4}, "mean_difference": 0.149, "mean_absolute_difference_as_percent_of_the_mean_size": 10.5, "mean_absolute_difference_in_changes_between_members_as_percent_of_their_mean_size": 17.3}, "B2GP-PLYP-D3(BJ) against ωB97M-V": {"on_each_member's_sign": {"agree": 10, "disagree": 0}, "on_each_pair's_order": {"agree": 43, "disagree": 0, "too_close_to_tell": 2}, "mean_difference": -0.015, "mean_absolute_difference_as_percent_of_the_mean_size": 3.6, "mean_absolute_difference_in_changes_between_members_as_percent_of_their_mean_size": 5.8}, "CCSD(T) against ωB97M-V": {"on_each_member's_sign": {"agree": 10, "disagree": 0}, "on_each_pair's_order": {"agree": 45, "disagree": 0}, "mean_difference": 0.05, "mean_absolute_difference_as_percent_of_the_mean_size": 3.0, "mean_absolute_difference_in_changes_between_members_as_percent_of_their_mean_size": 4.6}}}, {"quantity": "the threshold at 0 K of dissociative ionisation, in eV", "methods_and_checks": ["A threshold is the least energy that an electron has to bring for the parts at rest, with no barrier or resonance calculated, and a negative one means that the step gives out energy. Single points in PySCF, in a triple-zeta basis with diffuse functions (quadruple zeta for CCSD(T)), on ωB97X-D3(BJ) structures, with a shared spin–orbit shift and, unless the value is vertical, zero-point energy. A member may never have been made. Each ion has the lowest form that any start reached. Other isomers weren't searched for, and may lie lower. The check that follows covers only the members that are marked as within it. On 16 measured thresholds of dissociative ionisation (of halomethanes, three hydrides and three carbonyls), ωB97M-V is off by a mean of 0.25 eV (2.1%), which passes the limit of 3% that was set beforehand, as do its trends."], "members": [{"member": "e⁻ + ZrF(OH)2 → Zr(OH)2⁺ + F + 2 e⁻", "ωB97M-V": 13.05, "PBE0-D3(BJ)": 12.93, "r²SCAN-D4": 13.05, "B2GP-PLYP-D3(BJ)": 13.09, "CCSD(T)": 13.16}, {"member": "e⁻ + HfF(OH)2 → Hf(OH)2⁺ + F + 2 e⁻", "ωB97M-V": 13.23, "PBE0-D3(BJ)": 13.09, "r²SCAN-D4": 13.29, "B2GP-PLYP-D3(BJ)": 13.21, "CCSD(T)": 13.29}, {"member": "e⁻ + BF(OH)2 → B(OH)2⁺ + F + 2 e⁻", "ωB97M-V": 13.9, "PBE0-D3(BJ)": 13.89, "r²SCAN-D4": 13.96, "B2GP-PLYP-D3(BJ)": 13.91, "CCSD(T)": 14.05}, {"member": "e⁻ + AlF(OH)2 → Al(OH)2⁺ + F + 2 e⁻", "note": "Al(OH)2⁺ keeps 2 imaginary modes, of up to 89i cm⁻¹, which pushing the atoms that way didn't remove.", "ωB97M-V": 13.92, "PBE0-D3(BJ)": 13.86, "r²SCAN-D4": 14.0, "B2GP-PLYP-D3(BJ)": 13.94, "CCSD(T)": 14.05}, {"member": "e⁻ + GaF(OH)2 → Ga(OH)2⁺ + F + 2 e⁻", "ωB97M-V": 13.07, "PBE0-D3(BJ)": 12.97, "r²SCAN-D4": 13.14, "B2GP-PLYP-D3(BJ)": 13.09, "CCSD(T)": 13.22}, {"member": "e⁻ + InF(OH)2 → In(OH)2⁺ + F + 2 e⁻", "ωB97M-V": 12.29, "PBE0-D3(BJ)": 12.13, "r²SCAN-D4": 12.29, "B2GP-PLYP-D3(BJ)": 12.25, "CCSD(T)": 12.36}, {"member": "e⁻ + SiF(OH)2 → Si(OH)2⁺ + F + 2 e⁻", "ωB97M-V": 13.49, "PBE0-D3(BJ)": 13.51, "r²SCAN-D4": 13.61, "B2GP-PLYP-D3(BJ)": 13.55, "CCSD(T)": 13.68}, {"member": "e⁻ + GeF(OH)2 → Ge(OH)2⁺ + F + 2 e⁻", "ωB97M-V": 12.76, "PBE0-D3(BJ)": 12.69, "r²SCAN-D4": 12.81, "B2GP-PLYP-D3(BJ)": 12.78, "CCSD(T)": 12.88}, {"member": "e⁻ + SnF(OH)2 → Sn(OH)2⁺ + F + 2 e⁻", "ωB97M-V": 12.35, "PBE0-D3(BJ)": 12.2, "r²SCAN-D4": 12.34, "B2GP-PLYP-D3(BJ)": 12.29, "CCSD(T)": 12.43}], "agreement": {"margin": 0.05, "all methods": {"on_each_member's_sign": {"agree": 9, "disagree": 0}, "on_each_pair's_order": {"agree": 33, "disagree": 0, "too_close_to_tell": 3}}, "PBE0-D3(BJ) against ωB97M-V": {"on_each_member's_sign": {"agree": 9, "disagree": 0}, "on_each_pair's_order": {"agree": 34, "disagree": 0, "too_close_to_tell": 2}, "mean_difference": -0.0878, "mean_absolute_difference_as_percent_of_the_mean_size": 0.7, "mean_absolute_difference_in_changes_between_members_as_percent_of_their_mean_size": 10.5}, "r²SCAN-D4 against ωB97M-V": {"on_each_member's_sign": {"agree": 9, "disagree": 0}, "on_each_pair's_order": {"agree": 33, "disagree": 0, "too_close_to_tell": 3}, "mean_difference": 0.0478, "mean_absolute_difference_as_percent_of_the_mean_size": 0.4, "mean_absolute_difference_in_changes_between_members_as_percent_of_their_mean_size": 7.1}, "B2GP-PLYP-D3(BJ) against ωB97M-V": {"on_each_member's_sign": {"agree": 9, "disagree": 0}, "on_each_pair's_order": {"agree": 33, "disagree": 0, "too_close_to_tell": 3}, "mean_difference": 0.00556, "mean_absolute_difference_as_percent_of_the_mean_size": 0.2, "mean_absolute_difference_in_changes_between_members_as_percent_of_their_mean_size": 6.3}, "CCSD(T) against ωB97M-V": {"on_each_member's_sign": {"agree": 9, "disagree": 0}, "on_each_pair's_order": {"agree": 34, "disagree": 0, "too_close_to_tell": 2}, "mean_difference": 0.118, "mean_absolute_difference_as_percent_of_the_mean_size": 0.9, "mean_absolute_difference_in_changes_between_members_as_percent_of_their_mean_size": 7.2}}}, {"quantity": "the threshold at 0 K of dissociative attachment, with the electron on what remains, in eV", "methods_and_checks": ["A threshold is the least energy that an electron has to bring for the parts at rest, with no barrier or resonance calculated, and a negative one means that the step gives out energy. Single points in PySCF, in a triple-zeta basis with diffuse functions (quadruple zeta for CCSD(T)), on ωB97X-D3(BJ) structures, with a shared spin–orbit shift and, unless the value is vertical, zero-point energy. A member may never have been made. Each ion has the lowest form that any start reached. Other isomers weren't searched for, and may lie lower. Thresholds of attachment aren't checked against measurements."], "members": [{"member": "e⁻ + ZrF(OH)2 → Zr(OH)2⁻ + F", "ωB97M-V": 6.35, "PBE0-D3(BJ)": 6.37, "r²SCAN-D4": 6.53, "B2GP-PLYP-D3(BJ)": 6.39, "CCSD(T)": 6.28}, {"member": "e⁻ + HfF(OH)2 → Hf(OH)2⁻ + F", "ωB97M-V": 6.46, "PBE0-D3(BJ)": 6.47, "r²SCAN-D4": 6.7, "B2GP-PLYP-D3(BJ)": 6.52, "CCSD(T)": 6.41}, {"member": "e⁻ + BF(OH)2 → B(OH)2⁻ + F", "ωB97M-V": 6.7, "PBE0-D3(BJ)": 6.7, "r²SCAN-D4": 6.77, "B2GP-PLYP-D3(BJ)": 6.77, "CCSD(T)": 6.67}, {"member": "e⁻ + AlF(OH)2 → Al(OH)2⁻ + F", "ωB97M-V": 5.28, "PBE0-D3(BJ)": 5.15, "r²SCAN-D4": 5.36, "B2GP-PLYP-D3(BJ)": 5.38, "CCSD(T)": 5.34}, {"member": "e⁻ + GaF(OH)2 → Ga(OH)2⁻ + F", "ωB97M-V": 3.21, "PBE0-D3(BJ)": 3.22, "r²SCAN-D4": 3.3, "B2GP-PLYP-D3(BJ)": 3.33, "CCSD(T)": 3.35}, {"member": "e⁻ + InF(OH)2 → In(OH)2⁻ + F", "ωB97M-V": 2.2, "PBE0-D3(BJ)": 2.14, "r²SCAN-D4": 2.22, "B2GP-PLYP-D3(BJ)": 2.12, "CCSD(T)": 2.19}, {"member": "e⁻ + GeF(OH)2 → Ge(OH)2⁻ + F", "ωB97M-V": 3.0, "PBE0-D3(BJ)": 2.97, "r²SCAN-D4": 3.12, "B2GP-PLYP-D3(BJ)": 3.06, "CCSD(T)": 3.05}, {"member": "e⁻ + SnF(OH)2 → Sn(OH)2⁻ + F", "ωB97M-V": 2.36, "PBE0-D3(BJ)": 2.31, "r²SCAN-D4": 2.47, "B2GP-PLYP-D3(BJ)": 2.3, "CCSD(T)": 2.33}], "agreement": {"margin": 0.05, "all methods": {"on_each_member's_sign": {"agree": 8, "disagree": 0}, "on_each_pair's_order": {"agree": 28, "disagree": 0}}, "PBE0-D3(BJ) against ωB97M-V": {"on_each_member's_sign": {"agree": 8, "disagree": 0}, "on_each_pair's_order": {"agree": 28, "disagree": 0}, "mean_difference": -0.0287, "mean_absolute_difference_as_percent_of_the_mean_size": 0.9, "mean_absolute_difference_in_changes_between_members_as_percent_of_their_mean_size": 2.5}, "r²SCAN-D4 against ωB97M-V": {"on_each_member's_sign": {"agree": 8, "disagree": 0}, "on_each_pair's_order": {"agree": 28, "disagree": 0}, "mean_difference": 0.114, "mean_absolute_difference_as_percent_of_the_mean_size": 2.6, "mean_absolute_difference_in_changes_between_members_as_percent_of_their_mean_size": 3.5}, "B2GP-PLYP-D3(BJ) against ωB97M-V": {"on_each_member's_sign": {"agree": 8, "disagree": 0}, "on_each_pair's_order": {"agree": 28, "disagree": 0}, "mean_difference": 0.0387, "mean_absolute_difference_as_percent_of_the_mean_size": 1.7, "mean_absolute_difference_in_changes_between_members_as_percent_of_their_mean_size": 3.6}, "CCSD(T) against ωB97M-V": {"on_each_member's_sign": {"agree": 8, "disagree": 0}, "on_each_pair's_order": {"agree": 28, "disagree": 0}, "mean_difference": 0.0075, "mean_absolute_difference_as_percent_of_the_mean_size": 1.2, "mean_absolute_difference_in_changes_between_members_as_percent_of_their_mean_size": 3.6}}}]}